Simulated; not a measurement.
{"formula": "Co2PdPtSi2", "space_group": "P4mm", "property": "magnetic ground state among collinear orders", "method": {"name": "r²SCAN", "program": "dft", "known_error": "On metals of V to Ni other than oxides and halides in our tests, it told rightly whether a magnet has a net moment or is an antiferromagnet in 82 of 96, made strong magnets' net moments 14% too large on average, and gave moments to 13 of 22 that have no magnetic order. Its competing phases and elements may have used any of our builds. Put on one zero, their energies agreed within 0.13 meV per atom in nine of ten, but about one magnetic run in fifty ended in another state."}, "notes": ["The moments are spins alone, and a site's is that within a sphere whose radius is about 0.4 of its atom's shortest bond.", "The values with spin–orbit coupling rest on a further run, with no atom moved and the spins started along c. All the others leave it out.", "Moments that are too large can reverse the polarisation's sign, as they do in iron.", "r²SCAN puts the magnetic metals Cr, Fe and Co too low in energy beside many of their compounds, so one that has been made can seem unstable, most of all where that element is among its competing phases.", "In our tests r²SCAN made most magnetic metals' net moments too large, a few by over half. A weak moment can be several times too large, and even a large one may not be real."], "caution": "Some of these results are doubtful; see the notes after them.", "values": {"magnetic_order": "ferromagnetic", "kind_of_order_is_decided_in_this_method": false, "net_moment_μB_per_formula_unit": 0.51, "magnetisation_T": 0.079, "site_moments_μB": {"Co": 0.27}, "spin_polarisation_at_fermi_level_percent": -34, "with_spin_orbit": {"sizes_of_spin_moments_μB": {"Co": 0.28}, "net_spin_moment_μB_per_formula_unit": 0.52}, "without_it_on_the_same_k_points": {"sizes_of_spin_moments_μB": {"Co": 0.29}, "net_spin_moment_μB_per_formula_unit": 0.53}, "list_of_orders": [{"order": "parallel spins", "energy_meV_per_magnetic_atom": 0}, {"order": "spins opposed in all of the Co–Co pairs at 5.96 Å", "energy_meV_per_magnetic_atom": 0.5}, {"order": "no moments", "energy_meV_per_magnetic_atom": 2.8}]}, "structure": {"cell": {"a": 3.552, "c": 5.963}, "sites": [["Co", "2c", 0.5, 0, 0], ["Pd", "1a", 0, 0, 0.3694], ["Pt", "1b", 0.5, 0.5, 0.6348], ["Si", "1a", 0, 0, 0.7665], ["Si", "1b", 0.5, 0.5, 0.2343]], "relaxed_in": "r²SCAN", "starting_structure": "a calculated one from the Open Quantum Materials Database"}, "ground_state": {"method": "r²SCAN", "program": "dft", "energy_above_hull_meV_per_atom": 74}, "notes_on_the_results": {"notes": ["By their coarse meshes of k-points, the list's energies can be several meV off.", "The polarisation is averaged over about 0.1 eV, and is negative since it favours the minority spin.", "The magnetic order is undecided, since the lowest states are too close to rank with confidence. One of them has opposed spins and no net moment, and the values are for another. DFT often gives a metal weak moments that the real one lacks, so this one's may not be real.", "This is the lowest state found from seven collinear starts. The list's distances and energies, per Co, are from rougher runs with fewer k-points, on the structure relaxed from parallel spins. With the full k-points, and relaxed only where that promised a gain, the best other state lies 1.6 meV per Co higher."]}}